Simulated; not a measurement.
{"formula": "GeAs3", "space_group": "R-3m", "property": "orbital make-up of the electronic states", "method": {"name": "r²SCAN+rVV10, with Löwdin's projections of the states", "program": "our DFT code", "known_error": "In our tests on 61 crystals, our DFT code and VASP agreed within 0.05 eV on a centre and 1 point on a share nine times in ten, but another choice of orbitals often changes a share by 10 to 60% of itself, and typically moves a centre by 0.1 eV, or by 0.3 for an early metal's d and 0.7 for a metal's p."}, "notes": ["Our DFT code projects the states on free atoms' orbitals, made orthogonal by Löwdin's method, and our own script averages over energy, so counts and shares are approximate.", "A shell's centre is the mean energy of the middle 80% of its filled states, over all its element's atoms, and its marks are the means around their 10% and 90% points. Its count includes its share of the bonds, so a formally empty shell has one too.", "Energies are from the Fermi level, and states are counted down to −17 eV. A shell may have gaps between its marks, so its centre is a mean and needn't be a level. Weight in a distant band can pull a mark far out, and the centre too.", "Densities of states are of both spins, and are converged to about 5%, except beside narrow peaks and in dips. Those at the Fermi level are averaged over about 0.1 eV, so beside a steep edge they take in its tail.", "The rest of the states lies in shells that aren't named, such as most elements' outer s, or in no orbital, as between the atoms."], "structure": {"cell": {"a": 7.462, "c": 10.632}, "sites": [["Ge", "6c", 0, 0, 0.2323], ["As", "18h", 0.1642, 0.8358, 0.5576]], "relaxed_in": "r²SCAN+rVV10", "starting_structure": "a calculated one from the Alexandria database"}, "values": {"filled_shells": {"Ge 4s": {"electrons_per_atom": 1.6, "centre_eV": -7.94, "lower_mark_eV": -12.1, "upper_mark_eV": -2.3}, "Ge 4p": {"electrons_per_atom": 2.4, "centre_eV": -3.84, "lower_mark_eV": null, "upper_mark_eV": -1.0}, "As 4s": {"electrons_per_atom": 1.7, "centre_eV": -10.89, "lower_mark_eV": -14.0, "upper_mark_eV": -4.5}, "As 4p": {"electrons_per_atom": 3.2, "centre_eV": -3.76, "lower_mark_eV": -9.4, "upper_mark_eV": -1.2}}, "states_at_the_fermi_level_per_eV_per_atom": 0.23, "mean_states_per_eV_per_atom_in_ranges_from_the_fermi_level": {"−1.5 to 0 eV": 0.35, "−0.3 to 0 eV": 0.23, "0 to 0.3 eV": 0.25, "0 to 1.5 eV": 0.19}, "shares_at_the_fermi_level_percent": {"As 4p": 51, "Ge 4p": 27, "Ge 4s": 12, "As 4s": 8, "the rest": 2}, "states_at_the_fermi_level_per_eV_per_atom_of_its_element": {"Ge 4s": 0.11, "Ge 4p": 0.24, "As 4s": 0.024, "As 4p": 0.16}}, "ground_state": {"method": "r²SCAN+rVV10", "program": "our DFT code", "energy_above_hull_meV_per_atom": 72, "magnetic_order": "none"}, "notes_on_the_results": {"notes": ["Part of Ge 4p lies far down, among the s bands, which pull its lower mark down to −11.3 eV, so that isn't given as a value.", "Within 1.5 eV of the Fermi level the density of states, per eV and atom and averaged over about 0.1 eV, is highest (0.60) at the lower end of that range. Within 1.5 eV of the Fermi level it is lowest (0.12) at +1.20 eV."]}, "run_times": {"this_property": ["Our DFT code, r²SCAN+rVV10 single point with density of states (8 atoms, 7×7×7 k-mesh, 12×12×12 k-mesh for the density of states): 16 s on 16 vCPUs (AMD EPYC)."]}}